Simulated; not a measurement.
{"formula": "TeSe2", "space_group": "R-3m", "property": "electric field gradients and quadrupole couplings", "method": {"name": "r²SCAN+rVV10", "program": "dft", "known_error": "In our tests on 74 crystals, 83 quadrupole couplings of various elements lay typically 10% from the measured ones, and within 25% four times in five, though small ones can be far off."}, "notes": ["The gradients are for atoms at rest. Vzz is the tensor's principal value of largest size.", "Spin–orbit coupling is left out, which can move the gradients at and beside Te. In our tests it moved some heavy elements' by next to nothing, and Bi's in Bi₂Se₃ by over half.", "The remaining notes are on the crystal's structure and ground state.", "The ground state's two gaps alone don't show whether spin–orbit coupling has inverted the bands.", "With spin–orbit coupling a gap in r²SCAN+rVV10 is usually too narrow, unless the bands are inverted, so it needn't be nearer the real one than the gap without."], "caution": "The crystal's structure or ground state is in some doubt; see the notes after the results.", "structure": {"cell": {"a": 3.937, "c": 18.793}, "sites": [["Te", "3a", 0, 0, 0], ["Se", "6c", 0, 0, 0.2448]], "relaxed_in": "r²SCAN+rVV10", "starting_structure": "a calculated one from the Alexandria database"}, "values": {"sites": {"Te": {"Vzz_1e21_V_per_m2": 1.81, "asymmetry": 0.0}, "Se": {"Vzz_1e21_V_per_m2": 2.04, "asymmetry": 0.0, "Vzz_axis": "along c"}}}, "ground_state": {"method": "r²SCAN+rVV10", "program": "dft", "energy_above_hull_meV_per_atom": 18, "magnetic_order": "none"}, "notes_on_the_results": {"notes": ["By Löwdin's projections, Se's p orbital along the axis of Vzz holds 1.47 electrons, and the two across it 1.46 each on average. These counts move charge from anions to cations, so they compare only between sites with like neighbours, and to about 0.03 electron. So small an imbalance says little about the gradient.", "The remaining notes are on the crystal's structure and ground state.", "The crystal lies 18 meV per atom above another structure of this formula, one from the Materials Project in space group C2, whose strongest bonds, judged by their lengths, form chains.", "In r²SCAN+rVV10, a gap as narrow as this crystal's is often half the real one, or less."]}, "run_times": {"this_property": ["r²SCAN+rVV10 single point with electric field gradients (3 atoms, 500 k-points): 3 s on 4 vCPUs (AMD EPYC).", "r²SCAN+rVV10 single point (3 atoms, 500 k-points): 12 s on 4 vCPUs (Intel Xeon).", "Together these used 60 vCPU-seconds."]}}